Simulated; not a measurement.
{"formula": "CaAg2GaAl", "space_group": "Imm2", "property": "Bader charges", "method": {"name": "r²SCAN, with Bader's analysis of the density", "program": "our DFT code", "known_error": "In our tests on over 100 crystals, our DFT code's and VASP's mean charges of an element differed by 0.01 e in the median, and by about 0.3 e at most, in perchlorates, where our DFT code's match a calculation with all the electrons."}, "notes": ["Sites are numbered by element in the order of the structure's list, and are given only where an element's atoms differ by 0.05 e or more.", "A Bader charge is not an oxidation state: in a salt it's usually smaller, and in an alloy it also counts how the atoms share the space.", "Our own script averages the atoms' charges, and gives any maximum of the density on a bond between two like atoms of a non-metal or metalloid to those atoms.", "Electrons between the atoms, as in an electride, count as an atom's unless the density has a maximum there."], "values": {"mean_charges_e": {"Ca": 1.43, "Ag": -0.78, "Ga": -0.79, "Al": 0.92}, "charges_of_unlike_sites_e": {"Ag1": -1.01, "Ag2": -0.54}, "mean_basin_volumes_Å3": {"Ca": 14.9, "Ag": 25.0, "Ga": 23.8, "Al": 14.9}}, "structure": {"cell": {"a": 4.193, "b": 4.325, "c": 11.414}, "sites": [["Ca", "2a", 0, 0, 0], ["Ag", "2a", 0, 0, 0.3872], ["Ag", "2b", 0, 0.5, 0.731], ["Ga", "2a", 0, 0, 0.6089], ["Al", "2b", 0, 0.5, 0.2474]], "relaxed_in": "r²SCAN", "starting_structure": "a calculated one from the Alexandria database"}, "ground_state": {"method": "r²SCAN", "program": "our DFT code", "energy_above_hull_meV_per_atom": 76, "magnetic_order": "none"}, "run_times": {"this_property": ["Our DFT code, r²SCAN single point with Bader charges (5 atoms, 864 k-points): 28 s on 4 vCPUs (Intel Xeon)."]}}